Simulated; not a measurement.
{"formula": "Ba2CuRuO6", "space_group": "I4/mmm", "property": "magnetic ground state among collinear orders", "method": {"name": "r²SCAN", "program": "dft", "known_error": "On oxides and halides that come out as metals without a U in our tests, it told rightly whether a magnet has a net moment or is an antiferromagnet in 25 of 44, and gave moments to 32 of 38 that have no magnetic order. Its competing phases and elements may have used one too. Put on one zero, their energies agreed within 0.13 meV per atom in nine of ten, but about one magnetic run in fifty ended in another state."}, "notes": ["The moments are spins alone, and a site's is that within a sphere whose radius is about 0.4 of its atom's shortest bond. That holds only a third to three quarters of a 4d or 5d ion's spin.", "A label such as O1 counts that element's sites, in the structure's order.", "r²SCAN binds monovalent Cu in oxides too weakly against divalent Cu and the metal, by about 0.1 eV for each Cu atom in our test against measurement. So it makes Cu₂O unstable against CuO and Cu, though the real one is stable.", "Without a U, r²SCAN can turn an insulating oxide or halide with moments into a metal.", "r²SCAN can give a metal moments that are too large, or that the real one lacks, and can choose the wrong order."], "caution": "Some of these results are doubtful; see the notes after them.", "structure": {"cell": {"a": 5.525, "c": 8.6}, "sites": [["Ba", "4d", 0, 0.5, 0.25], ["Cu", "2a", 0, 0, 0], ["Ru", "2b", 0, 0, 0.5], ["O", "4e", 0, 0, 0.2782], ["O", "8h", 0.2521, 0.2521, 0]], "relaxed_in": "r²SCAN", "starting_structure": "a calculated one from the Alexandria database"}, "values": {"magnetic_order": "antiferromagnetic", "kind_of_order_is_decided_in_this_method": false, "net_moment_μB_per_formula_unit": 0.0, "site_moments_μB": {"Cu": [0.68, -0.68], "Ru": [1.06, -1.06], "O1": [0.05, -0.05], "O2": [0.16, -0.16]}, "list_of_orders": [{"order": "the ground state's order (spins opposed in none of the Cu–Ru pairs at 3.91 Å and all at 4.29 Å)", "energy_meV_per_magnetic_atom": -1.6}, {"order": "parallel spins", "energy_meV_per_magnetic_atom": 0}, {"order": "spins opposed in half of the Cu–Ru pairs at 3.91 Å and half at 4.29 Å", "energy_meV_per_magnetic_atom": 4.2}, {"order": "spins opposed in 1/4 of the Cu–Ru pairs at 3.91 Å and none at 4.29 Å", "energy_meV_per_magnetic_atom": 7.0}, {"order": "Cu opposed to Ru (spins opposed in all of the Cu–Ru pairs at 3.91 Å and all at 4.29 Å)", "energy_meV_per_magnetic_atom": 32}]}, "ground_state": {"method": "r²SCAN", "program": "dft", "energy_above_hull_meV_per_atom": 51}, "notes_on_the_results": {"notes": ["By their coarse meshes of k-points, the list's energies can be several meV off.", "The crystal's relaxation began in space group I4mm with 10 atoms in the primitive cell, and ended within 0.03 Å of the higher symmetry of space group I4/mmm.", "The magnetic order is undecided, since the lowest states are too close to rank with confidence. One of them has a net moment of 3.0 μB per formula unit, and the values are for another. Spins are parallel out to 3.91 Å, and opposed in all of the Cu–Ru pairs at 4.30 Å and in none of the Cu–Cu pairs at 5.53 Å. The spins form alternating (001) layers, 4.3 Å apart. The pairs that O bridges at over 140° are Cu–O–Ru at 3.91 Å (180°), all parallel; and Cu–O–Ru at 4.30 Å (180°), all opposed.", "This is the lowest state found from 18 collinear starts. The list's distances and energies, per Cu or Ru atom, are from rougher runs with fewer k-points, on the structure relaxed from parallel spins. With the two compared states relaxed and with the full k-points, this state lies 2.0 meV per Cu or Ru atom below parallel spins. The list leaves out further states, from +31 up.", "The ground state leaves out spin–orbit coupling, which is strong on Ru, and can change or remove the moments, and with them the order and any gap."]}}